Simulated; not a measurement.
{"formula": "Ca2In9Ga", "space_group": "P4/mmm", "property": "surface energy and work function", "of": {"face": "(0 0 1)", "terminations": ["Ca, with In at 0.12 Å beneath it as cut", "2 In, with InGa at 2.22 Å beneath it as cut"]}, "method": {"name": "r²SCAN on a slab", "program": "dft", "known_error": "In our r²SCAN tests, work functions were 0.2 eV too low on average and up to 0.7 (37 faces of 16 crystals), and five elements' mean surface energies within 21% of measurement; compounds' are untested."}, "notes": ["The surface stress is rough: in our test on one face of a metal, it went from 0.8 to 1.9 N/m with the mesh and the thickness.", "The cut breaks 18.5 Ca–In (3.35 Å) and 18.5 In–In (3.43 Å) bonds per nm², for the two new faces together.", "The slab's two sides differ, so its energy and stress are their means, and any pair of numbers is in the order of the terminations.", "The slab is bare and stoichiometric. A learned potential (PET-OMat) chose its cut and starting positions, from which r²SCAN relaxed it, with its middle held. A reconstruction may have been missed, and no other thickness was tried."], "caution": "Some of these results are doubtful; see the notes after them.", "structure": {"cell": {"a": 4.655, "c": 14.036}, "sites": [["Ca", "2g", 0, 0, 0.3294], ["In", "1c", 0.5, 0.5, 0], ["In", "2e", 0, 0.5, 0.5], ["In", "2h", 0.5, 0.5, 0.3379], ["In", "4i", 0, 0.5, 0.1579], ["Ga", "1a", 0, 0, 0]], "relaxed_in": "r²SCAN", "starting_structure": "a calculated one from the Alexandria database", "slab": {"atoms": 12, "thickness_A": 14.0, "surface_cell": {"a": 4.66, "b": 4.66, "gamma": 90.0}}}, "values": {"mean_surface_energy_J_per_m2": 0.48, "work_function_eV": [2.92, 3.99], "mean_tensile_surface_stress_averaged_over_directions_N_per_m": 0.8, "outer_atoms_move_out_from_slab_middle_A": [{"Ca": 0.05}, {"In": -0.04}]}, "ground_state": {"method": "r²SCAN", "program": "dft", "energy_above_hull_meV_per_atom": 68, "magnetic_order": "none"}, "notes_on_the_results": {"notes": ["The final run, on a finer mesh than the relaxation's, leaves forces of up to 0.10 eV/Å, so the moves are rough.", "Another cut of this face gives 0.44 J/m².", "Another cut of this face gives 0.45 J/m², as the mean of its two sides."]}, "run_times": {"this_property": ["The learned potential PET-OMat, first guess at the structure, which DFT may not use (12 atoms): 9 s on 4 vCPUs (AMD EPYC).", "The learned potential PET-OMat, screening and relaxations of candidate slabs, 4 runs (at most 112 atoms): from 32 s (1 face) to 3.6 min (13 faces) on 16 vCPUs, summing to 6.0 min.", "r²SCAN relaxation in a fixed cell, 8 runs (cell with vacuum): from 14 s (12 atoms, 64 k-points, 3 steps) to 10 min (72 atoms, 12 k-points, 19 steps) on 16 vCPUs, summing to 18 min.", "r²SCAN single point, 2 runs (12 atoms, 144 k-points, cell with vacuum): 86 to 96 s each on 4 vCPUs (Intel Xeon).", "r²SCAN single point, 11 runs: from 13 s (12 atoms, 672 k-points) to 4.2 min (72 atoms, 24 k-points, cell with vacuum) on 16 vCPUs, summing to 16 min.", "Together these used 11 vCPU-hours.", "These runs were for 8 cuts of its faces together."]}}